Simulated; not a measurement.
{"formula": "CrZrTiO6", "space_group": "P4_2nm", "property": "orbital make-up of the electronic states", "method": {"name": "r²SCAN+U (U = 1 eV on Cr and 1.4 eV on Ti), with Löwdin's projections of the states", "program": "our DFT code", "known_error": "In our tests on eleven compounds of Cr to Ni, VASP's U, which acts on other orbitals than our DFT code's, gave the d states 1 to 9 points more of the valence edge, in one made the lowest empty state another band's, and moved the d states' centre up by up to 0.4 eV and the anion's p down by up to 0.6 in the five where those were compared, while another choice of orbitals often changes a share by 10 to 60% of itself."}, "notes": ["Our DFT code projects the states on free atoms' orbitals, made orthogonal by Löwdin's method, and our own script averages over energy, so counts and shares are approximate.", "A shell's centre is the mean energy of the middle 80% of its filled states, over all its element's atoms, and its marks are the means around their 10% and 90% points. Its count includes its share of the bonds, so a formally empty shell has one too.", "What a shell has below the lowest energy that is counted, as in the 2s bands of N, O and F, is left out, so its count can be short.", "Energies are from the valence-band top, and states are counted down to −12 eV. A shell may have gaps between its marks, so its centre is a mean and needn't be a level. Weight in a distant band can pull a mark far out, and the centre too.", "The U lowers the filled states of the shell that it acts on and raises the empty ones, so these figures depend on its size.", "The shares of the highest filled and the lowest empty state are means over any states that are degenerate with them. Those within 0.3 eV can differ, since a flatter band nearby can outweigh that state.", "The rest of the states lies in shells that aren't named, such as most elements' outer s, or in no orbital, as between the atoms. Most metals' empty p shells aren't projected on, so their neighbours' counts and shares take in part of that weight.", "The remaining notes are on the crystal's structure and ground state.", "r²SCAN+U can choose the wrong magnetic order, or give one to a crystal that really has none."], "caution": "The crystal's structure or ground state is in some doubt; see the notes after the results.", "values": {"filled_shells": {"Cr 3d": {"electrons_per_atom": 3.9, "centre_eV": -3.09, "lower_mark_eV": -5.2, "upper_mark_eV": -0.4}, "Zr 4d": {"electrons_per_atom": 1.7, "centre_eV": -3.81, "lower_mark_eV": -5.3, "upper_mark_eV": -1.5}, "Ti 3d": {"electrons_per_atom": 1.8, "centre_eV": -3.69, "lower_mark_eV": -5.1, "upper_mark_eV": -1.6}, "O 2p": {"electrons_per_atom": 4.9, "centre_eV": -2.9, "lower_mark_eV": -5.0, "upper_mark_eV": -0.9}}, "shares_within_0.3_eV_of_the_valence_band_top_percent": {"O 2p": 60, "Cr 3d": 34, "Ti 3d": 2, "Zr 4d": 1, "the rest": 3}, "shares_within_0.3_eV_of_the_conduction_band_bottom_percent": {"Cr 3d": 58, "O 2p": 31, "Ti 3d": 4, "Zr 4d": 4, "the rest": 3}, "shares_of_the_highest_filled_state_percent": {"O 2p": 61, "Cr 3d": 34, "Ti 3d": 1, "Zr 4d": 1, "the rest": 2}, "shares_of_the_lowest_empty_state_percent": {"Cr 3d": 58, "O 2p": 30, "Zr 4d": 5, "Ti 3d": 5, "the rest": 3}, "other_spins_edge_below_the_valence_band_top_eV": 0.16, "other_spins_edge_above_the_conduction_band_bottom_eV": 1.71, "top_and_bottom_have_opposite_spins": false}, "structure": {"cell": {"a": 4.625, "c": 9.162}, "sites": [["Cr", "2a", 0, 0, 0], ["Zr", "2a", 0, 0, 0.3304], ["Ti", "2a", 0, 0, 0.669], ["O", "4c", 0.1846, 0.1846, 0.8356], ["O", "4c", 0.202, 0.202, 0.1551], ["O", "4c", 0.2088, 0.2088, 0.5076]], "relaxed_in": "r²SCAN+U (U = 1 eV on Cr and 1.4 eV on Ti)", "starting_structure": "a calculated one from the Alexandria database"}, "ground_state": {"method": "r²SCAN+U", "program": "our DFT code", "energy_above_hull_meV_per_atom": 103, "magnetic_order": "ferromagnetic"}, "notes_on_the_results": {"notes": ["The remaining notes are on the crystal's structure and ground state.", "The electrons with a U may settle in several states, and this is the lowest that a search found in this cell.", "In our tests on oxides of tetravalent or pentavalent Cr, so narrow a gap in r²SCAN with a U was typically a quarter of HSE06's. So it may be several times too narrow, though the only one that we could set against measurement was too wide."]}, "run_times": {"this_property": ["Our DFT code, r²SCAN+U single point with density of states (18 atoms, 196 k-points, 864-point k-mesh for the density of states, spin-polarised): 73 s on 16 vCPUs (AMD EPYC)."]}}